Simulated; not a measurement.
{"formula": "KCuFe2Cl8", "space_group": "P-3", "property": "magnetic ground state among collinear orders", "method": {"name": "r²SCAN+U+rVV10 (U = 2.5 eV on Fe)", "program": "dft", "known_error": "On oxides and halides with a U in our tests, it told rightly whether a magnet has a net moment or is an antiferromagnet in 158 of 184, missed measured ordered moments by 0.3 μB on average, and gave an order to 10 of 11 that really have none. Its competing phases and elements may have used any of our builds. Put on one zero, their energies agreed within 0.13 meV per atom in nine of ten, but about one magnetic run in fifty ended in another state."}, "notes": ["The moments are spins alone, and a site's is that within a sphere whose radius is about 0.4 of its atom's shortest bond.", "A label such as Cl1 counts that element's sites, in the structure's order.", "r²SCAN binds monovalent Cu in halides too weakly against divalent Cu and the metal, by 0.3 to 0.5 eV for each Cu atom in our tests against measurement. So it makes the real CuCl, CuBr and CuI unstable, and halides with less Cu too stable.", "In our tests on five chlorides and bromides, the gap in r²SCAN with a U was up to 1.5 eV too narrow."], "caution": "Some of these results are doubtful; see the notes after them.", "structure": {"cell": {"a": 6.207, "c": 8.713}, "sites": [["K", "1a", 0, 0, 0], ["Cu", "1b", 0, 0, 0.5], ["Fe", "2d", "1/3", "2/3", 0.2591], ["Cl", "2d", "1/3", "2/3", 0.0058], ["Cl", "6g", -0.0027, 0.317, 0.3319]], "relaxed_in": "r²SCAN+U+rVV10 (U = 2.5 eV on Fe)", "starting_structure": "a calculated one from the Alexandria database"}, "values": {"magnetic_order": "antiferromagnetic", "kind_of_order_is_decided_in_this_method": true, "net_moment_μB_per_formula_unit": 0.0, "site_moments_μB": {"Fe": [3.83, -3.83], "Cl1": [0.15, -0.15], "Cl2": [0.13, -0.13]}, "list_of_orders": [{"order": "the ground state's order (spins opposed in 1/3 of the Fe–Fe pairs at 5.51 Å and 1/3 at 5.77 Å)", "energy_meV_per_magnetic_atom": -2.5}, {"order": "spins opposed in 1/3 of the Fe–Fe pairs at 5.51 Å and 2/3 at 5.77 Å", "energy_meV_per_magnetic_atom": -2.4}, {"order": "spins opposed in 2/3 of the Fe–Fe pairs at 5.51 Å and 1/3 at 5.77 Å", "energy_meV_per_magnetic_atom": -2.0}, {"order": "spins opposed in 2/3 of the Fe–Fe pairs at 5.51 Å and 2/3 at 5.77 Å", "energy_meV_per_magnetic_atom": -1.9}, {"order": "parallel spins", "energy_meV_per_magnetic_atom": 0}, {"order": "spins opposed in all of the Fe–Fe pairs at 5.51 Å and all at 5.77 Å", "energy_meV_per_magnetic_atom": 0.1}]}, "ground_state": {"method": "r²SCAN+U+rVV10", "program": "dft", "energy_above_hull_meV_per_atom": 57}, "notes_on_the_results": {"notes": ["By their coarse meshes of k-points, the list's energies can be several meV off.", "Spins are opposed in 1/3 of the Fe–Fe pairs at 5.52 Å and in 1/3 at 5.76 Å. The spins form (100) layers 1.8 to 3.6 Å apart, two up and two down.", "This is the lowest state found from nine collinear starts. The list's distances and energies, per Fe, are from rougher runs with fewer k-points, on the structure relaxed from parallel spins. With the two compared states relaxed and with the full k-points, this state lies 2.7 meV per Fe below parallel spins. The list leaves out further states, from −0.8 up."]}}